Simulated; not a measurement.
{"film": "amorphous In–Zn oxide (In:Zn = 2:1)", "defect": "one H in an oxygen vacancy", "method": "Plane-wave PAW DFT in VASP 6.6.1, with the potentials In_d, Ga_d_GW, Zn, O and H, at 450 eV, in a periodic amorphous cell of about 72 metal atoms, made self-consistent at the one k-point (¼, ¼, ¼). Each run begins with a rough one in PBEsol, which in a charged cell gives a BRMIX warning, as it starts from neutral atoms. Every run is a single point at a structure that r²SCAN relaxed in our DFT code, in a cell that a learned potential had quenched. A defect's structure is a minimum from a search about one site. It needn't be the lowest there, nor its charge the stable one. The cell has one defect for about 100 O, and a uniform background cancels any charge. Its O are matched to the perfect film's by the least movement, which also names any vacant site, and a distance from the defect is from the nearest of that site and its H. r²SCAN and LAK are meta-GGAs, and HSE06 is a screened hybrid. A quadrupole coupling, as NMR sees it, is C_Q = eQV_zz/h, where V_zz is the largest principal value in size of the electric field gradient at the nucleus, with the atoms at rest and no spin. η is that tensor's asymmetry, from 0 to 1, and near 1 the sign of C_Q means little. Q is 2.85783 for ²H, −25.58 for ¹⁷O, 772 for ¹¹⁵In, 107 for ⁷¹Ga and 122 for ⁶⁷Zn, in mb (Pyykkö, Mol. Phys. 116, 1328, 2018), the last good to 8%. The cores are frozen, so their polarisation is left out. The atoms described are any H, any hydroxyl's O, the nearest metal to any H on metal and, where electrons are trapped, the nearby metal or pair of metals whose spheres gain most s electrons in r²SCAN. Beside an H, those must also match the metals that hold the electrons in our DFT code. If that leaves no O or no metal, the most changed one is added, which is that within 4 Å whose 1s level the defect moves most, up or down. In, Ga and Zn count as bonded to O within 2.65, 2.35 and 2.5 Å, and to H within 2.45, 2.2 and 2.25, and H to O within 1.3.", "film's_making": "The film is modelled by 8 cubic, periodic and stoichiometric cells of 168 atoms, with no surface and no hydrogen of their own. A learned potential cooled each from a melt, at 30 K/ps from 1,900 to 700 K, at no pressure. Most compositions were cooled more slowly, but those like this one then tend to crystallise. r²SCAN relaxed the cells to zero pressure, though a cube keeps a shear stress of about 1 GPa, and aged them: it put a vacancy (neutral, and +2) or a proton at each O, or a hydride beside each metal atom, relaxed, undid that and relaxed again, and kept any form that was over 0.04 eV lower with no O–O or metal–metal bond. A wider search can still find lower ones. A sputtered or ALD film isn't made so, and its structure may differ.", "known_errors": "Against PySCF's r²SCAN with all electrons in 11 small molecules, the gradients at In, Ga and Zn were on average 10 to 12% too small with the usual potentials, and 2 to 4% with semicore ones, which free the next s and p shells. With either they were about 4% too small at O, and 3% too large at H. In four cells of amorphous InGaZnO₄, semicore potentials raised In's by 10%, Ga's by 9% and Zn's by 4%. No value here is corrected for that. In five defects' cells with the usual potentials, a cutoff of 600 eV or four k-points moved an element's in r²SCAN by under 1% on average. No larger cell was tried, and no second code has repeated a film.", "lab_check": "Against seven measured couplings of Zn, Ga and O in crystalline oxides and hydroxides, r²SCAN's median miss was 20%, which misses our bar of 15%, LAK's 20% and HSE06's 18%. r²SCAN's were 20 to 26% too small at three Ga, 43% at the one Zn, and up to 17% too large at three O. With semicore potentials, which we tried afterwards, its median miss was 18%. We found none at In or H, or in a film.", "series": "Quadrupole couplings: single H atoms in oxygen vacancies in amorphous In–Zn oxide (In:Zn = 2:1)", "cell": {"name": "cell 3, site 109", "atoms_with_no_defect": "In48 Zn24 O96", "side_Å": 13.03, "film's_density_g/cm³": 6.48}, "charge": "+1", "hydrogen_is": "H on metal", "metals_about_the_vacant_site_in_the_perfect_film": "In4", "atoms_within_4_Å_of_the_defect_or_described_below,_by_their_numbers_in_this_cell,_xyz_in_Å": "the vacant site: 0.37 0.09 -0.41; H 167: 0.00 0.00 0.00; In 24: -1.38 -0.18 -1.17; In 42: 1.48 0.24 1.71; In 38: 1.51 -1.63 -1.56; O 131: -0.23 -1.16 -2.67; O 151: 2.35 -1.46 0.44; O 106: 2.21 1.80 0.51; In 25: 2.14 2.01 -1.50; O 135: -1.54 2.36 0.66; O 140: 2.90 0.00 -1.90; O 73: 0.55 -1.50 2.49; O 162: -2.11 -2.16 -0.95; O 102: -1.93 1.57 -2.21; O 159: 0.95 1.42 -3.36; O 95: 0.53 1.71 2.87; Zn 67: -1.20 3.14 -1.20; In 4: 1.31 -3.02 1.36; O 105: -3.53 0.13 -0.57; O 79: 0.75 -3.49 -0.57; O 123: 0.71 3.58 -1.67; In 8: -3.31 1.32 1.12; In 9: -0.29 3.42 1.98; Zn 65: -0.97 1.42 -3.90", "nuclei": [{"nucleus": "²H of atom 167", "is": "an H on metal", "neighbours_(and_how_many_O_each_metal_has)": "In at 1.82 Å (4 O), In at 2.27 Å (5 O); nearest O at 2.81 and 2.89 Å", "C_Q_MHz": {"r²SCAN": 0.057, "LAK": 0.059, "HSE06": 0.058}, "η": {"r²SCAN": 0.07, "LAK": 0.07, "HSE06": 0.07}}, {"nucleus": "¹⁷O of atom 151", "is": "the most changed O within 4 Å", "neighbours_(and_how_many_O_each_metal_has)": "Zn at 1.99 Å (4 O), In at 2.09 Å (4 O), In at 2.18 Å (5 O), In at 2.30 Å (5 O)", "from_the_defect_Å": 2.65, "in_the_perfect_film": "Zn at 1.94 Å (4 O), In at 2.06 Å (4 O), In at 2.24 Å (6 O), In at 2.35 Å (6 O)", "moved_from_there_Å": 0.14, "in_the_perfect_film_in_r²SCAN": {"C_Q_MHz": 1.98, "η": 0.42}, "C_Q_MHz": {"r²SCAN": -2.15, "LAK": -2.03, "HSE06": -2.22}, "η": {"r²SCAN": 0.66, "LAK": 0.62, "HSE06": 0.71}}, {"nucleus": "¹¹⁵In of atom 24", "is": "the nearest metal to an H on metal", "neighbours": "O at 2.11, 2.12, 2.13 and 2.25 Å; H at 1.82 Å; nearest metal Zn at 3.19 Å", "from_the_defect_Å": 1.82, "in_the_perfect_film": "O at 2.09, 2.10, 2.11, 2.13 and 2.24 Å; nearest metal In at 3.12 Å", "moved_from_there_Å": 0.22, "in_the_perfect_film_in_r²SCAN": {"C_Q_MHz": 199, "η": 0.55}, "C_Q_MHz": {"r²SCAN": -117, "LAK": -117, "HSE06": -122}, "η": {"r²SCAN": 0.7, "LAK": 0.73, "HSE06": 0.69}}], "other_atoms_within_4_Å": {"columns": "the atom (and its neighbours), its distance from the defect in Å, C_Q in MHz in the perfect film in r²SCAN, the same here in r²SCAN, LAK and HSE06, and η here in r²SCAN", "rows": ["In 42 (5 O and 1 H, was 6 O) 2.27 -180 266 264 282 0.54", "In 38 (5 O, was 6 O) 2.36 -90 -99 -100 -106 0.26", "O 131 (In3) 2.65 3.36 4.36 4.16 4.54 0.87", "O 106 (In3) 2.68 2.74 4.25 3.89 4.51 0.12", "In 25 (6 O, was 5 O) 2.83 325 377 373 393 0.42", "O 135 (In2Zn) 2.89 5.28 5.36 5.02 5.59 0.64", "O 140 (In4) 2.94 2.27 2.55 2.46 2.62 0.46", "O 73 (In2Zn) 2.96 4.58 4.64 4.10 4.99 0.46", "O 162 (In4) 3.16 -2.60 -2.46 -2.28 -2.61 0.86", "O 102 (In2Zn2) 3.28 1.45 1.50 1.52 1.55 0.53", "O 159 (In3Zn) 3.29 2.16 1.73 1.60 1.81 0.68", "O 95 (In3) 3.39 5.54 5.42 4.93 5.74 0.41", "Zn 67 (4 O) 3.53 -8.2 9.3 9.6 9.4 0.74", "In 4 (4 O) 3.56 307 368 364 387 0.15", "O 105 (In4) 3.57 -1.60 -1.68 -1.61 -1.75 0.49", "O 79 (In4) 3.60 -2.69 -2.87 -2.67 -3.05 0.63", "O 123 (In3Zn) 3.73 -2.36 -1.83 -1.86 -1.77 0.87", "In 8 (5 O) 3.74 312 307 303 324 0.39", "In 9 (5 O) 3.96 433 425 419 447 0.10", "Zn 65 (4 O) 3.97 -13.8 -13.6 -13.9 -14.5 0.58"]}, "run_times": ["r²SCAN ground state, with core levels and field gradients, in VASP, 2 runs (168 atoms): 779 to 801 s each on 16 vCPUs (AMD EPYC, Intel Xeon).", "LAK ground state, with core levels and field gradients, in VASP (168 atoms): 754 s on 16 vCPUs (Intel Xeon).", "HSE06 ground state, with core levels and field gradients, in VASP (168 atoms): 3,038 s on 16 vCPUs (AMD EPYC)."]}